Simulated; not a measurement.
{"property": "migration barrier, by several methods", "host": "BN", "host_structure": "hexagonal", "defect": "interstitial Ag", "charge": 1, "unpaired_electrons": 0, "definition": "The highest point of the lowest path that was found on which the guest can travel without end in at least one direction, counted from the defect's lowest form (a form is a relaxed local minimum), at a fixed charge and spin. As for diffusion in equilibrium, the path needn't pass through that form, though a guest that starts there has to get out of it first. The guest may take a host atom's site while that atom stays beside it (within 3.3 Å for the lowest form, unless the path has a lower one, and about 4.7 Å on the way, or 0.3 Å more in the larger cell). It leaves out the energy to form the defect, and any trapping at others. That path is r²SCAN's, for travel within the (0 0 1) plane. A rough first look in r²SCAN tried the charges +2, +1 and 0, and set aside +2, for which it had no lowest form that held its carriers. This one was taken as the lowest of the rest over part of the gap. It needn't be the stable one at a given Fermi level.", "in_every_method": "The structures are r²SCAN's, in fixed supercells on the host's measured lattice (Wyckoff, Crystal Structures, volume 1, 1963), and the other methods' values are at those. A method shares the doubts of those that it builds on. There is no zero-point, thermal or spin–orbit term, and the two functionals have no added dispersion term. The values are for supercells with no spin polarisation, and a state with opposite moments on two parts of the defect can be lower. A charged cell has a uniform background, and no correction, which would nearly cancel in a barrier.", "check_against_measurements": "Only the two functionals were set against measurements of anything like this defect. The search can miss a lower form or path, which no later method would mend, and a measured barrier can include trapping or be along a harder direction.", "methods": [{"method": "r²SCAN", "program": "dft", "how": "Plane-wave PAW DFT, on the host's measured lattice (Wyckoff, Crystal Structures, volume 1, 1963), with the supercell fixed and all atoms free, but for one far atom in each layer, whose two coordinates along the layer were fixed to keep the layers in register. Forms were relaxed from many starts and joined by climbing-image elastic bands, in r²SCAN at 420 eV, in 128 sites with one mean-value k-point. The search then went on from its low forms and hops in 432 sites with the Γ point. In all it took 50 relaxations and 40 bands in r²SCAN. r²SCAN's barrier is from single points on the deciding structures, at 520 eV with one mean-value k-point. Those runs were made earlier, and aren't among the times below.", "known_error": "It missed 10 loosely measured barriers of interstitials, most in nitrides, by 0.43 eV on average (at worst 1.15 too low).", "barrier_eV": 0.02}, {"method": "HSE06", "program": "dft", "how": "r²SCAN's value, plus the change from r²SCAN to HSE06 in self-consistent single points, in 128 sites at 520 eV with one mean-value k-point.", "known_error": "With its own structures it did about as well as r²SCAN on those.", "barrier_eV": 0.03}, {"method": "RPA+ on r²SCAN's orbitals", "program": "dft", "how": "r²SCAN's value, plus the change from r²SCAN to exact exchange with random-phase correlation and a local short-range correction, evaluated once on r²SCAN's orbitals. That is for the whole cell of 128 sites at 500 eV, without the cores' correlation, at the one k-point (½, ½, 0).", "known_error": "It wasn't checked on this sort of defect, and was no nearer than r²SCAN to other guests' measured barriers. Another k-point moved its change by up to 0.24 eV in a test with a small gap, and by 0.03 or less in four others.", "doubts": ["Some of these results are doubtful; see the notes after them."], "barrier_eV": 0.02, "each_run_with_its_scf": ["15.9 minutes on 32 vCPUs, with 21 GiB", "15.8 minutes on 32 vCPUs, with 21 GiB"], "notes_on_the_results": {"doubts": ["In this method r²SCAN's two structures are level within 0.03 eV, so they probably aren't its own minimum and saddle, and its own barrier may be higher."]}}, {"method": "RPA+ on HSE06's orbitals", "program": "dft", "how": "HSE06's value, plus the change from HSE06 to exact exchange with random-phase correlation and a local short-range correction, evaluated once on HSE06's orbitals. That is for the whole cell of 128 sites at 500 eV, without the cores' correlation, at the one k-point (½, ½, 0).", "known_error": "It wasn't checked on this sort of defect, and was no nearer than r²SCAN to other guests' measured barriers. Other k-points moved its change by up to 0.05 eV in five hops in Si and Ge.", "doubts": ["Some of these results are doubtful; see the notes after them."], "barrier_eV": 0.02, "each_run_with_its_scf": ["18.9 minutes on 32 vCPUs, with 24 GiB", "19.3 minutes on 32 vCPUs, with 25 GiB"], "notes_on_the_results": {"doubts": ["In this method r²SCAN's two structures are level within 0.03 eV, so they probably aren't its own minimum and saddle, and its own barrier may be higher."]}}, {"method": "CCSD(T) embedded in RPA+", "program": "dft", "how": "The value in RPA+ on HSE06's orbitals, plus the change when coupled cluster with singles, doubles and perturbative triples replaces it for 50 electrons on and around 1 Ag, 4 N and 4 B, in the same cell and at the same k-point. It keeps about 8 to 11 virtual natural orbitals for each occupied one, with an MP2 correction for more. The rest of the crystal stays in RPA+.", "known_error": "It wasn't checked on this sort of defect, and was no nearer than r²SCAN to other guests' measured barriers. A larger region or more virtual orbitals moved it by up to 0.03 eV in five simple closed-shell hops.", "doubts": ["Some of these results are doubtful; see the notes after them."], "barrier_eV": 0.01, "each_run_with_its_scf_and_rpa": ["41.5 minutes on 32 vCPUs, with 31 GiB", "40.1 minutes on 32 vCPUs, with 31 GiB"], "notes_on_the_results": {"doubts": ["In this method r²SCAN's two structures are level within 0.03 eV, so they probably aren't its own minimum and saddle, and its own barrier may be higher."]}}], "warnings_in_those_runs": {"correlation_precision": "With these settings, the correlated method runs partly below double precision."}, "structures": {"about": "r²SCAN's places in the smaller cell, in Å, of the atoms near the change, at the minimum and then at the saddle, where like atoms are paired by nearness. The saddle needn't lie beside the minimum, so the arrows needn't show a single hop, and an atom's periodic image may be nearer to the guest than the place that is shown. A star marks CCSD(T)'s region.", "unit_cell_ang": [[2.504, 0.0, 0.0], [-1.252, 2.169, 0.0], [0.0, 0.0, 6.661]], "supercell_ang": [[10.016, 0.0, 0.0], [-5.008, 8.674, 0.0], [0.0, 0.0, 13.322]], "atoms": ["Ag* 0.00 0.00 0.00 → 0.54 -0.49 -0.02", "N* 0.75 -0.38 2.10 → 0.74 -0.38 2.13", "B* 0.77 -0.39 -2.12 → 0.75 -0.38 -2.20", "N* -0.51 -1.11 -2.05 → -0.51 -1.11 -2.06", "B* -0.53 -1.13 2.07 → -0.54 -1.12 2.07", "N* 0.75 1.07 -2.04 → 0.74 1.07 -2.06", "B* 0.75 1.09 2.06 → 0.74 1.09 2.03", "N* 2.01 -1.11 -1.99 → 2.00 -1.11 -2.06", "B* 2.01 -1.12 1.95 → 2.02 -1.12 2.03", "N -1.77 -0.38 2.00 → -1.77 -0.38 1.96", "B -1.78 -0.38 -1.99 → -1.78 -0.38 -1.94", "N -0.51 1.79 1.99 → -0.51 1.79 1.93", "B -0.52 1.80 -1.98 → -0.52 1.80 -1.94", "N -1.77 1.07 -1.95 → -1.76 1.07 -1.89", "B -1.78 1.07 1.98 → -1.77 1.07 1.91", "B -0.51 -2.57 -1.91 → -0.51 -2.57 -1.94", "N -0.51 -2.56 1.94 → -0.52 -2.56 1.96", "B 2.00 -2.56 -1.88 → 2.00 -2.56 -1.94", "N 1.99 -2.55 1.85 → 1.99 -2.56 1.93", "B 2.01 1.80 -1.90 → 2.00 1.80 -1.92"]}, "run_times": ["r²SCAN single point, in the DFT code, 2 runs (129 atoms): 10 to 11 s each on 16 vCPUs (AMD EPYC).", "HSE06 single point, in the DFT code, 2 runs (129 atoms): 39 s each on 16 vCPUs (AMD EPYC).", "RPA+ single point on r²SCAN's orbitals, in the DFT code, 2 runs (129 atoms): 950 to 958 s each on 32 vCPUs (AMD EPYC).", "RPA+ single point on HSE06's orbitals, in the DFT code, 2 runs (129 atoms): 1,133 to 1,158 s each on 32 vCPUs (AMD EPYC).", "CCSD(T) within RPA+ single point on HSE06's orbitals, in the DFT code, 2 runs (129 atoms): 2,406 to 2,493 s each on 32 vCPUs (AMD EPYC)."]}